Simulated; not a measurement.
{"formula": "Y2Si3O3N4", "space_group": "P-42_1m", "property": "Seebeck coefficient against doping and temperature", "of": {"carriers": "holes"}, "method": {"name": "Boltzmann equation at a constant relaxation time, on r²SCAN's bands with spin–orbit coupling", "program": "The DFT code and BoltzTraP2 26.3.1", "known_error": "In our only tests with gaps over 1 eV in r²SCAN, on three oxides and TiCoSb, whose gaps reach 2.2 eV, it fell short of all 14 measured coefficients, typically by a third."}, "notes": ["BoltzTraP2 interpolated the bands from 83 k-points that symmetry leaves distinct, and misses further points near the edges by about 2 meV.", "Each mass is that of one parabolic band with as many holes and the same conductivity or Seebeck coefficient.", "The values without an axis are for grains of all orientations side by side.", "While one sign of carrier conducts, the coefficient depends on how the relaxation time changes with energy, and not on its length. The second set of values has scattering in proportion to the density of states, which in doped crystals missed measurements by more, nearly always falling short, and sometimes had the wrong sign.", "The highest power factor is sought among the dopings of 10¹⁷ to 10²¹ per cm³ that give the coefficient the carriers' own sign, and leave the Fermi level within 0.5 eV of the gap.", "Doping only moves the Fermi level in the static crystal's bands, which is crude at 10²¹ per cm³. Phonon drag and polarons are left out, and whether the crystal can be so doped or so heated isn't calculated.", "The remaining notes are on the crystal's structure and ground state.", "The gap in r²SCAN is typically 20 to 30% too narrow, by our tests."], "values": {"net_doping_per_cm3": [1e+18, 1e+19, 1e+20, 1e+21], "seebeck_coefficient_microvolt_per_K": {"300 K": [570, 373, 188, 60], "600 K": [668, 470, 276, 107], "900 K": [723, 525, 328, 147]}, "seebeck_coefficient_with_scattering_by_density_of_states_microvolt_per_K": {"300 K": [510, 313, 133, 21], "600 K": [602, 404, 212, 49], "900 K": [656, 458, 262, 82]}, "seebeck_coefficient_by_axis_microvolt_per_K": {"a": {"300 K": [579, 382, 197, 62], "600 K": [675, 477, 283, 106], "900 K": [729, 530, 334, 151]}, "c": {"300 K": [562, 365, 180, 57], "600 K": [660, 462, 269, 108], "900 K": [716, 518, 322, 142]}}, "conductivity_over_relaxation_time_1e18_per_ohm_m_s": {"300 K": [0.016, 0.16, 1.5, 12], "600 K": [0.013, 0.13, 1.3, 11], "900 K": [0.011, 0.11, 1.1, 8.9]}, "conductivity_over_relaxation_time_by_axis_1e18_per_ohm_m_s": {"a": {"300 K": [0.011, 0.11, 1.1, 10], "600 K": [0.01, 0.1, 0.99, 8.4], "900 K": [0.0084, 0.084, 0.83, 7.1]}, "c": {"300 K": [0.025, 0.25, 2.3, 16], "600 K": [0.02, 0.2, 1.9, 15], "900 K": [0.016, 0.16, 1.5, 13]}}, "fermi_level_below_the_valence_band_top_eV": {"300 K": [-0.11, -0.05, 0.02, 0.16], "600 K": [-0.28, -0.16, -0.03, 0.14], "900 K": [-0.47, -0.29, -0.11, 0.11]}, "conductivity_mass_in_electron_masses": {"300 K": [1.8, 1.8, 1.9, 2.3], "600 K": [2.1, 2.1, 2.2, 2.7], "900 K": [2.6, 2.6, 2.7, 3.2]}, "seebeck_mass_in_electron_masses": {"300 K": [1.8, 1.8, 1.9, 2.0], "600 K": [1.9, 1.9, 1.9, 2.0], "900 K": [2.0, 2.0, 2.0, 2.0]}, "highest_power_factor_over_relaxation_time_1e10_W_per_m_K2_s": {"300 K": 5.8, "600 K": 14, "900 K": 20}, "doping_at_that_power_factor_per_cm3": {"300 K": 3e+20, "600 K": 5e+20, "900 K": 7e+20}, "seebeck_coefficient_at_that_power_factor_microvolt_per_K": {"300 K": 125, "600 K": 158, "900 K": 172}, "gap_of_these_bands_eV": 3.28}, "structure": {"cell": {"a": 7.591, "c": 4.903}, "sites": [["Y", "4e", 0.1702, 0.6702, 0.4965], ["Si", "2a", 0, 0, 0], ["Si", "4e", 0.3551, 0.8551, 0.0549], ["O", "2c", 0, 0.5, 0.8165], ["O", "4e", 0.3688, 0.8688, 0.7218], ["N", "8f", 0.0766, 0.1677, 0.7928]], "relaxed_in": "r²SCAN", "starting_structure": "a calculated one from the Materials Project"}, "ground_state": {"method": "r²SCAN", "program": "dft", "energy_above_hull_meV_per_atom": 26, "magnetic_order": "none"}, "notes_on_the_results": {"notes": ["The bands have a gap of 3.28 eV, against a gap of 3.28 eV without spin–orbit coupling.", "Within 0.3 eV of their top, the valence bands have maxima at Z (one valley). Valleys with a barrier of under 15 meV between them count as one."]}, "run_times": {"this_property": ["r²SCAN+SOC single point with band energies, 3 runs (24 atoms, 45 k-points): from 9 s (bands at 3 k-points) to 90 s (bands at 96 k-points) on 16 vCPUs, summing to 2.3 min.", "BoltzTraP2, band interpolation and Boltzmann transport (24 atoms, 20 bands, 83 irreducible k-points): 4 s on 4 vCPUs (Intel Xeon).", "BoltzTraP2, band interpolation and search for valleys (24 atoms, 20 bands, 83 irreducible k-points): 2 s on 4 vCPUs (Intel Xeon).", "Together these used 37 vCPU-minutes."]}}